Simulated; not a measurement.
{"formula": "MnAgAu2", "space_group": "I-4m2", "property": "magnetic ground state among collinear orders", "method": {"name": "r²SCAN", "program": "dft", "known_error": "On metals of V to Ni other than oxides and halides in our tests, it told rightly whether a magnet has a net moment or is an antiferromagnet in 82 of 96, made strong magnets' net moments 14% too large on average, and gave moments to 13 of 22 that have no magnetic order. Its competing phases and elements may have used any of our builds. Put on one zero, their energies agreed within 0.13 meV per atom in nine of ten, but about one magnetic run in fifty ended in another state."}, "notes": ["The moments are spins alone, and a site's is that within a sphere whose radius is about 0.4 of its atom's shortest bond.", "A label such as Au1 counts that element's sites, in the structure's order.", "The values with spin–orbit coupling rest on a further run, with no atom moved and the spins started along c. All the others leave it out.", "Plain r²SCAN's moments in the antiferromagnetic metals that we tested were about right where the measured ones are large, but 1 to 2 μB too high where those are about 2 μB or less. Plain r²SCAN also gives moments, small or large, to many metals that have no magnetic order."], "caution": "Some of these results are doubtful; see the notes after them.", "structure": {"cell": {"a": 4.04, "c": 8.292}, "sites": [["Mn", "2a", 0, 0, 0], ["Ag", "2c", 0, 0.5, 0.25], ["Au", "2b", 0, 0, 0.5], ["Au", "2d", 0, 0.5, 0.75]], "relaxed_in": "r²SCAN", "starting_structure": "a calculated one from the Alexandria database"}, "values": {"magnetic_order": "antiferromagnetic", "kind_of_order_is_decided_in_this_method": true, "net_moment_μB_per_formula_unit": 0.0, "site_moments_μB": {"Mn": [4.34, -4.34], "Au1": [0.05, -0.05, 0.0], "Au2": [0.04, -0.04]}, "with_spin_orbit": {"sizes_of_spin_moments_μB": {"Mn": 4.33}}, "without_it_on_the_same_k_points": {"sizes_of_spin_moments_μB": {"Mn": 4.34}}, "list_of_orders": [{"order": "parallel spins", "energy_meV_per_magnetic_atom": 0}, {"order": "the ground state's order (spins opposed in 1/4 of the Mn–Mn pairs at 4.03 Å and 1/4 at 5.04 Å)", "energy_meV_per_magnetic_atom": 5.7}, {"order": "spins opposed in half of the Mn–Mn pairs at 4.03 Å and half at 5.04 Å", "energy_meV_per_magnetic_atom": 19.4}, {"order": "spins opposed in all of the Mn–Mn pairs at 4.03 Å and half at 5.04 Å", "energy_meV_per_magnetic_atom": 102}]}, "ground_state": {"method": "r²SCAN", "program": "dft", "energy_above_hull_meV_per_atom": 48}, "notes_on_the_results": {"notes": ["By their coarse meshes of k-points, the list's energies can be several meV off.", "Spins are opposed in 1/4 of the Mn–Mn pairs at 4.04 Å and in 1/4 at 5.04 Å. The spins form (101) layers 3.6 Å apart, two up and two down.", "This is the lowest state found from five collinear starts. The list's distances and energies, per Mn, are from rougher runs with fewer k-points, on the structure relaxed from parallel spins. With the two compared states relaxed and with the full k-points, this state lies 9.1 meV per Mn below parallel spins. The list leaves out further states, from +112 up.", "By our own fit to the orders' energies, the couplings compete. So a non-collinear order, which this search leaves out, may be lower.", "In its magnetic order, a distortion strains the crystal by up to 0.3%, which is averaged out in the structure that is given."]}}